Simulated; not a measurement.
{"formula": "PdSbSe4", "space_group": "C2/m", "property": "relaxed structure and formation energy", "method": {"name": "r²SCAN+rVV10", "program": "dft", "known_error": "On layered crystals in our tests, it missed measured formation enthalpies by 0.08 eV per atom and volumes by 1.9% on average. Its competing phases and elements may have used any of our builds. Put on one zero, their energies agreed within 0.13 meV per atom in nine of ten, but about one magnetic run in fifty ended in another state."}, "notes": ["A learned potential took the relaxation's first steps, and DFT finished it. No distortion of lower symmetry was looked for, except any that an order of spins or orbitals brings, so the crystal may be unstable against one.", "The values with spin–orbit coupling rest on a further run, with no atom moved. All the others leave it out.", "The hull is built from a list of measured and predicted phases of these elements, in the same method. Most of those were relaxed by a learned potential and then loosely by DFT, which in a few left the potential's cell as it was.", "In our tests the cohesive energies of 22 transition metals missed by 0.4 eV per atom on average, and a compound carries its elements' errors in proportion.", "The states at the Fermi level are averaged over about 0.1 eV.", "A label such as Se1 counts that element's sites, in the structure's order.", "The formation energy is relative to fcc Pd (ferromagnetic in r²SCAN+rVV10, unlike the real metal; the moments lower that metal by about 10 meV per Pd atom), rhombohedral Sb and trigonal Se.", "Our list of phases has no other structure of this formula, so none was compared."], "values": {"formation_energy_eV_per_atom": -0.234, "energy_above_hull_meV_per_atom": 48, "cohesive_energy_eV_per_atom": 3.24, "band_gap_eV": 0.0, "states_at_fermi_level_per_eV_per_atom": 0.64, "unenhanced_sommerfeld_coefficient_mJ_per_K2_per_mol_of_atoms": 1.5, "density_g_per_cm3": 6.37, "volume_Å3_per_atom": 23.63, "magnetic_order": "none", "formation_energy_with_spin_orbit_eV_per_atom": -0.231, "band_gap_with_spin_orbit_eV": 0.0, "states_at_fermi_level_with_spin_orbit_per_eV_per_atom": 0.64, "dimensions_of_bonding": 2, "is_polar": false, "nearest_neighbours_Å": {"Pd–Se": 2.52, "Sb–Se": 2.72}, "neighbours": {"Pd": "6 Se (2 at 2.52 and 4 at 2.55 Å) [PdSe₆ octahedron, angles 85 to 95°]", "Sb": "6 Se (2 at 2.72 and 4 at 2.74 Å) [SbSe₆ octahedron, angles 85 to 95°]", "Se1": "1 Pd at 2.52 Å and 2 Sb at 2.74 Å", "Se2": "2 Pd at 2.55 Å and 1 Sb at 2.72 Å"}, "shortest_distances_of_other_pairs_Å": {"Pd–Sb": 3.73, "Pd–Pd": 3.76, "Sb–Sb": 3.76}, "lowest_mixture_of_other_formulas": [{"formula": "PdSe2", "space_group": "P-3m1", "share_of_atoms": 0.5, "formation_energy_eV_per_atom": -0.323, "structure_is_by_analogy": true}, {"formula": "SbSe2", "space_group": "C2/m", "share_of_atoms": 0.5, "formation_energy_eV_per_atom": -0.242, "structure_is_by_analogy": true}], "energy_above_that_mixture_meV_per_atom": 48}, "structure": {"cell": {"a": 11.895, "b": 3.764, "c": 6.441, "beta": 100.46}, "sites": [["Pd", "2a", 0, 0, 0], ["Sb", "2d", 0, 0.5, 0.5], ["Se", "4i", 0.1333, 0, 0.3523], ["Se", "4i", 0.3761, 0, 0.1004]], "relaxed_in": "r²SCAN+rVV10", "before_relaxation": {"source": "a calculated one from the Alexandria database", "space_group": "C2/m", "cell": {"a": 12.457, "b": 3.817, "c": 6.516, "beta": 98.82}, "sites": [["Pd", "2a", 0, 0, 0], ["Sb", "2d", 0, 0.5, 0.5], ["Se", "4i", 0.1278, 0, 0.3443], ["Se", "4i", 0.3821, 0, 0.1052]]}}, "notes_on_the_results": {"notes": ["Through its 6 Se, Pd shares edges with 2 Pd and 4 Sb. Through its 6 Se, Sb shares edges with 4 Pd and 2 Sb.", "The strongest bonds, judged by their lengths, form layers, and the shortest contact between those is Se–Se at 3.56 Å.", "The PdSe₂ in the mixture lies 9 meV per atom below a measured form, which is in space group Pbca (COD 1539273).", "No lower state came from starting with parallel or opposed spins."]}, "run_times": {"relaxation_and_ground_state": ["The learned potential PET-MAD, first guess at the structure, which DFT may not use (6 atoms): 9 s on 4 vCPUs (AMD EPYC).", "r²SCAN+rVV10 single point, 5 runs (6 atoms): from 11 s to 13 s (both of those: 240 k-points, light settings) on 4 vCPUs (AMD EPYC), summing to 61 s.", "r²SCAN+rVV10 single point, 7 runs (spin-polarised, light settings): from 5 s (6 atoms, 240 k-points) to 16 s (12 atoms, 144 k-points) on 16 vCPUs (AMD EPYC), summing to 68 s.", "r²SCAN+rVV10 relaxation, 2 runs (6 atoms): 16 s (270 k-points, 9 steps) and 33 s (756 k-points, 8 steps) on 16 vCPUs (AMD EPYC).", "r²SCAN+rVV10 single point with band energies (6 atoms, 384 k-points, bands at 451 k-points): 10 s on 16 vCPUs (AMD EPYC).", "r²SCAN+rVV10 single point with density of states (6 atoms, 128 k-points, 1,024-point k-mesh for the density of states): 10 s on 16 vCPUs (AMD EPYC).", "r²SCAN+rVV10+SOC single point with density of states (6 atoms, 128 k-points, 1,024-point k-mesh for the density of states): 27 s on 16 vCPUs (AMD EPYC).", "Together these used 48 vCPU-minutes."]}}